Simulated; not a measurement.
{"formula": "YbBrCl2", "space_group": "C2/m", "property": "relaxed structure and formation energy", "method": {"name": "r²SCAN+rVV10", "program": "our DFT code", "known_error": "On layered crystals in our tests, it missed measured formation enthalpies by 0.08 eV per atom and volumes by 1.9% on average. Its competing phases and elements may have used any of our builds. Put on one zero, their energies agreed within 0.13 meV per atom in nine of ten, but about one magnetic run in fifty ended in another state."}, "notes": ["DFT took every step of the relaxation. No distortion of lower symmetry was looked for, except any that an order of spins or orbitals brings, so the crystal may be unstable against one.", "The values with spin–orbit coupling rest on a further run, with no atom moved and the spins started along c. All the others leave it out. In our tests on six compounds, our DFT code and VASP differed by 0.01 eV per atom on average in the coupling's effect on the formation energy.", "The hull is built from a list of measured and predicted phases of these elements, in the same method. Most of those were relaxed by a learned potential and then loosely by DFT, which in a few left the potential's cell as it was.", "The formation energy is relative to fcc Yb, solid Br₂ and Cl₂ molecules.", "r²SCAN binds trivalent Yb too weakly, by about 0.6 eV for each Yb atom beyond its usual error, and divalent YbCl₂ by 0.4, in our tests against measurement. It also puts Yb's filled 4f levels too high, which narrows the gap of a compound of divalent Yb or closes it.", "Beside the open 4f shell of trivalent Ce, Eu or Yb, the gap in r²SCAN+rVV10 usually opens at the 4f levels, and was 4 to 8 times too narrow in our tests on five oxides.", "r²SCAN+rVV10 can choose the wrong magnetic order, or give one to a crystal that really has none."], "caution": "Some of these results are doubtful; see the notes after them.", "values": {"formation_energy_eV_per_atom": -2.224, "energy_above_hull_meV_per_atom": 0, "cohesive_energy_eV_per_atom": 3.81, "band_gap_eV": 0.42, "gap_is_direct": false, "least_direct_gap_eV": 0.57, "density_g_per_cm3": 4.5, "volume_Å3_per_atom": 29.87, "magnetic_order": "antiferromagnetic", "kind_of_order_is_decided_in_this_method": true, "net_moment_μB_per_formula_unit": 0.0, "formation_energy_with_spin_orbit_eV_per_atom": -2.247, "band_gap_with_spin_orbit_eV": 0.36, "dimensions_of_bonding": 2, "is_polar": false, "nearest_neighbours_Å": {"Yb–Cl": 2.6, "Yb–Br": 2.76}, "neighbours": {"Yb": "4 Cl at 2.60 Å and 2 Br at 2.76 Å [YbCl₄Br₂ octahedron, angles 83 to 93°]", "Br": "2 Yb at 2.76 Å (95° apart)", "Cl": "2 Yb at 2.60 Å (97° apart)"}, "shortest_distances_of_other_pairs_Å": {"Yb–Yb": 3.88}, "lowest_mixture_of_other_formulas": [{"formula": "YbCl3", "space_group": "C2/m", "share_of_atoms": 0.667, "formation_energy_eV_per_atom": -2.401, "structure_is_by_analogy": true}, {"formula": "YbBr3", "space_group": "R-3", "share_of_atoms": 0.333, "formation_energy_eV_per_atom": -1.869, "structure_is_by_analogy": true}], "energy_above_that_mixture_meV_per_atom": 0}, "structure": {"cell": {"a": 6.732, "b": 12.005, "c": 6.282, "beta": 109.72}, "sites": [["Yb", "4g", 0, 0.1692, 0], ["Br", "4i", 0.2383, 0, 0.2605], ["Cl", "8j", 0.2481, 0.1787, 0.76]], "relaxed_in": "r²SCAN+rVV10", "before_relaxation": {"source": "a guess, made by putting other elements into another crystal's structure, and relaxing or resizing it with learned potentials", "space_group": "C2/m", "cell": {"a": 6.771, "b": 12.073, "c": 6.794, "beta": 109.04}, "sites": [["Yb", "4g", 0, 0.1697, 0], ["Br", "4i", 0.2195, 0, 0.2506], ["Cl", "8j", 0.2434, 0.1847, 0.7722]]}}, "notes_on_the_results": {"notes": ["Through its 2 Br and 4 Cl, Yb shares edges with 3 Yb.", "The strongest bonds, judged by their lengths, form layers, and the shortest contact between those is Cl–Cl at 3.70 Å.", "Started from a learned potential's guess instead, DFT relaxes the crystal into another form, which isn't clearly lower.", "Learned potentials relaxed some other structures of this formula and put them higher, and DFT didn't calculate them, so one may still be lower.", "The band gap is indirect, from Γ to the zone-boundary point k = (0, 0, 0.5). The least direct gap lies at a point near k = (0.04, 0, −0.19). Here k is in the reciprocal axes of the conventional cell."]}, "run_times": {"relaxation_and_ground_state": ["The learned potential PET-MAD, first guess at the structure, which DFT may not use (8 atoms): 13 s on 4 vCPUs (AMD EPYC).", "Our DFT code, r²SCAN+rVV10 single point, 13 runs (8 atoms): from 8 s (48 k-points, light settings) to 25 s (80 k-points, spin-polarised, light settings) on 4 vCPUs (AMD EPYC), summing to 3.5 min.", "Our DFT code, r²SCAN+rVV10 single point, 25 runs (spin-polarised): from 4 s (16 atoms, 24 k-points, light settings) to 16 s (8 atoms, 192 k-points) on 16 vCPUs (AMD EPYC), summing to 4.1 min.", "Our DFT code, r²SCAN+rVV10 relaxation, 12 runs (spin-polarised): from 9 s (8 atoms, 36 k-points, 5 steps) to 41 s (16 atoms, 264 k-points, 2 steps) on 16 vCPUs, summing to 5.4 min.", "Our DFT code, r²SCAN+rVV10 single point with band energies, 3 runs (8 atoms, 180 k-points, spin-polarised): from 22 s (bands at 11 k-points) to 38 s (bands at 194 k-points) on 16 vCPUs (AMD EPYC), summing to 85 s.", "Our DFT code, r²SCAN+rVV10 single point with band energies (8 atoms, 48 k-points, bands at 13 k-points, spin-polarised): 26 s on 4 vCPUs (AMD EPYC).", "Our DFT code, r²SCAN+rVV10+SOC single point with band energies (8 atoms, 48 k-points, bands at 13 k-points): 18 s on 16 vCPUs (AMD EPYC).", "Together these used 3.3 vCPU-hours."]}}